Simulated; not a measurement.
{"series": "The resistance of the Σ9 (7 7 10)/(-1 -1 14)[1-10] asymmetric tilt boundary in cubic conductors", "what_changes": "the conductor, and with it any crystal structure and the boundary's lowest form, such as which element lies on its plane", "about": "These values are gathered from the members' own records, and the series may have further members that aren't given here. A pair of members is compared in the methods that have both. The methods disagree on it if two put it in opposite orders, each by more than any stated margin, and it's otherwise too close to tell if one is within that margin. Signs are counted likewise. A percentage is null where the mean size is within the margin. Agreement between methods doesn't show that they're right.", "quantities": [{"quantity": "the specific resistance at 300 K, in fΩ m²", "methods_and_checks": [{"for": ["Mo (bcc)", "Ta (bcc)"], "about": "Landauer transmission from plane-wave DFT, in r²SCAN, PBEsol and LAK (the meta-GGA of Lebeda, Aschebrock and Kümmel), across one flat, ordered boundary that r²SCAN relaxed from potentials' proposals. The resistance leaves out the perfect crystals' ballistic one. This method missed its lab check. As a share of what measured polycrystals show for each boundary crossed, which is itself uncertain by up to twofold, the median resistance of clean coincidence boundaries was about 90% in Al, 20% in Cu and 20% in Ni. Against less certain measurements it was about 50% in Au and 80% in Mo. Aluminium's coherent twin resisted 9 times as much as in its one measurement, in each of two programs. Earlier studies by this method missed too, as real boundaries in bulk metals resisted more than the calculated ones."}, {"for": ["W (bcc)"], "about": "Landauer transmission from plane-wave DFT, in r²SCAN, PBEsol, LAK (the meta-GGA of Lebeda, Aschebrock and Kümmel) and PBEsol+SOC (with spin–orbit coupling), across one flat, ordered boundary that r²SCAN relaxed from potentials' proposals. The resistance leaves out the perfect crystals' ballistic one. This method missed its lab check. As a share of what measured polycrystals show for each boundary crossed, which is itself uncertain by up to twofold, the median resistance of clean coincidence boundaries was about 90% in Al, 20% in Cu and 20% in Ni. Against less certain measurements it was about 50% in Au and 80% in Mo. Aluminium's coherent twin resisted 9 times as much as in its one measurement, in each of two programs. Earlier studies by this method missed too, as real boundaries in bulk metals resisted more than the calculated ones."}], "members": [{"member": "Mo (bcc)", "note": "In the transmission's longer slab r²SCAN leaves a force of 0.14 eV/Å on a relaxed atom.", "r²SCAN": 1.18, "PBEsol": 1.12, "LAK": 1.25}, {"member": "Ta (bcc)", "note": "Its disturbed atoms lie in separate layers, or spread over more than 9 Å, so it may include a fault beside the named boundary, and its values are those of the whole. The bicrystal in which it was searched was distorted even in its grains' middles, so thicker grains may have another form. In the transmission's longer slab r²SCAN leaves a force of 0.11 eV/Å on a relaxed atom.", "r²SCAN": 1.26, "PBEsol": 1.15, "LAK": 1.43}, {"member": "W (bcc)", "note": "In the transmission's longer slab r²SCAN leaves a force of 0.14 eV/Å on a relaxed atom.", "r²SCAN": 1.74, "PBEsol": 1.58, "LAK": 2.03, "PBEsol+SOC": 1.81}], "agreement": {"margin": 0.02, "all methods": {"on_each_member's_sign": {"agree": 3, "disagree": 0}, "on_each_pair's_order": {"agree": 3, "disagree": 0}}, "PBEsol against r²SCAN": {"on_each_member's_sign": {"agree": 3, "disagree": 0}, "on_each_pair's_order": {"agree": 3, "disagree": 0}, "mean_difference": -0.11, "mean_absolute_difference_as_percent_of_the_mean_size": 7.9, "mean_absolute_difference_in_changes_between_members_as_percent_of_their_mean_size": 17.9}, "LAK against r²SCAN": {"on_each_member's_sign": {"agree": 3, "disagree": 0}, "on_each_pair's_order": {"agree": 3, "disagree": 0}, "mean_difference": 0.177, "mean_absolute_difference_as_percent_of_the_mean_size": 12.7, "mean_absolute_difference_in_changes_between_members_as_percent_of_their_mean_size": 39.3}}}]}